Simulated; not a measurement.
{"title": "SiCl₂(g) → SiCl₂*, at a bare Si atom on otherwise H-covered 3C-SiC(001)-2×1", "sort": "addition to dangling bonds", "process": "epitaxy on 3C-SiC from the vapour, or its doping, pretreatment or contamination", "equation": "SiCl₂(g) → SiCl₂*", "surface": "H-covered 3C-SiC(001)-2×1: rows of dimers, eight to a cell, on the face that ends in Si. Each dangling bond bears H, except at the reacting site. The site is the two atoms of one dimer (Si and Si), of which the first bears nothing and the second H. The step takes place at the first of those two atoms. What it costs to uncover a site isn't counted. In the equation, * marks a group on the surface.", "molecules": ["dichlorosilylene"], "series": [{"series": "addition to dangling bonds, as the reaction changes (crystal: 3C-SiC; face: (001)-2×1; cover of the other sites: H; other atom's group: H; at a bare Si atom)", "what_changes": "the reaction", "here": "SiCl₂(g) → SiCl₂*"}], "method": {"slab": "The slab has 7 atomic layers, and was built at the bulk's r²SCAN+rVV10 lattice constants. Its lowest two layers are held, as is the underside's ending of H on dimers. The top's reconstruction and cover were chosen, and weren't tested against others. For this record DFT relaxed all but the 48 held atoms of the slab's 143 (Si₆₄C₄₈H₃₁), in a periodic cell of 12.31 by 12.31 Å at 90° (1.52 nm²) that is 25 Å high.", "dft": "Plane-wave PAW DFT in our DFT code, with a cutoff of 510 eV (around which the plane waves fade out), a 2×2 mesh of k-points shifted from Γ by 0.5 and 0.5 of a step, Gaussian smearing of 0.02 eV and a dipole correction. Each gas is one molecule in a box, at the same cutoff. Structures were converged on r²SCAN+rVV10's own forces, to 0.03 eV/Å unless a doubt says otherwise, by our optimiser, in which a learned potential only chooses the next point. Each energy is then a single point with a search for lower electronic states, magnetic ones included. The values in HSE06-D3(BJ), rev-vdW-DF2, RPBE and ωB97M-V are such single points on r²SCAN+rVV10's structures, and not those methods' own minima or saddles. RPBE has no dispersion term, so can put a state that dispersion binds, as it does a large adsorbed molecule, far too high.", "search": "Paths were searched with the potential PET-MAD (PET-MAD-S 1.6, learned from r²SCAN without spin), with D3(BJ) added. From 1 choice of reacting atoms it relaxed 104 poses with the bonds half made, tried to climb from 15 of them to saddles, and drove the bonds from 10 other starts, and found 13 paths, repeats included. One of the lowest paths was then tried in DFT. A lower path, or another reaction altogether, may exist. Any barrier between the gas and the path's start wasn't searched for in DFT.", "zero_point_terms": "They are harmonic, from the vibrations of 10 atoms at and around the reacting bonds, with all the others held. Each is for r²SCAN+rVV10's own states, and needn't suit a method whose value is between others.", "warnings": "The optimiser's points go through the program's interface for dynamics, which can warn of a trajectory's energy whenever the search jumps to an unrelated structure. A real change of electronic state at a given structure shows against its single point, and is then listed as a doubt."}, "known_errors": ["This sort of step missed our check against measurements. Against the measured activation energy of acetylene's sticking on Si(001), with zero-point terms added and the lowest of our mechanisms, r²SCAN+rVV10 was 0.50 eV too low (311% of its size). On the same structures the error was 0.48 eV (302%) in HSE06-D3(BJ), 0.41 eV (255%) in rev-vdW-DF2, 0.01 eV (6%) in RPBE. An apparent activation energy of sticking is only a rough measure of the saddle's energy from the gas.", "In 94 random steps of this kind, a second search with two to four times the tries found a path more than 0.1 eV lower, or one with no barrier, in 6, where barriers averaged 1.0 eV. Six slower ones hadn't ended, and neither search can find a mechanism that wasn't among its routes.", "On our structures, mostly of non-metals, VASP's single points repeated 133 of r²SCAN+rVV10's barriers to 0.008 eV on average (1% of their mean size), and 159 reaction energies to 0.012 eV (1%). A finer k-mesh moved such values by under 0.01 eV on average (under 1%), and by 0.17 eV at most.", "Energies are electronic ones, extrapolated to no smearing, with no zero-point, thermal or entropy terms and no spin–orbit coupling. They hold for this slab and coverage, and the slab's size wasn't varied for this case."], "reacting_bonds": {"site_and_mechanism": "one Si atom bonds to the bare site", "bonds_to_form": ["Si144–Si11"]}, "outcome": "No barrier was found along this path. DFT followed it downhill to the reacted state. It starts 0.22 eV below the reactants apart, with the gas's nearest atom 3.7 Å from one of the surface's. The gas can also stay whole, as the adsorbed complex, and the barrier from that is unknown.", "values": [{"quantity": "barrier from the path's start to its end", "definition": "No saddle was found, in r²SCAN+rVV10. The other methods didn't test that.", "eV": {"r²SCAN+rVV10": 0.0}}, {"quantity": "adsorption energy", "definition": "The energy of the adsorbed complex less that of the reactants apart. It's negative where the gas binds, before it reacts. Only places near the reacting sites were searched.", "eV": {"r²SCAN+rVV10": -0.44, "HSE06-D3(BJ)": -0.65, "rev-vdW-DF2": -0.38, "RPBE": 0.2, "ωB97M-V": -0.42}, "agreement": "The slab's 4 methods with dispersion agree on the sign, and span 0.27 eV, or 61% of r²SCAN+rVV10's value. RPBE, without dispersion, has the opposite sign to r²SCAN+rVV10.", "zero_point_term_to_add_eV": {"r²SCAN+rVV10": 0.02}}, {"quantity": "reaction energy", "definition": "The energy of the path's end less that of the reactants apart. It's negative where the step releases energy. The product is the minimum in which this path ends, and may not be the lowest.", "eV": {"r²SCAN+rVV10": -1.8, "HSE06-D3(BJ)": -2.08, "rev-vdW-DF2": -1.54, "RPBE": -0.87, "ωB97M-V": -1.59}, "agreement": "The slab's 4 methods with dispersion agree on the sign, and span 0.54 eV, or 30% of r²SCAN+rVV10's value. RPBE, without dispersion, has the same sign as r²SCAN+rVV10.", "zero_point_term_to_add_eV": {"r²SCAN+rVV10": 0.05}}], "states": {"about": "All of these are r²SCAN+rVV10's, unless a key names another method. An atom's number is its place in the cell, and a bonded neighbour is any atom within about 1.3 times the sum of the covalent radii, which at a saddle can be a mere contact. Energies count from the surface before the step, with any arriving gas far away. Stiff vibrations are the harmonic ones above 1300 cm⁻¹, of the atoms around the reacting bonds alone. Bader's charges are left out where their basins were doubtful, and on a slab with covalent bonds between like atoms, where their signs can mislead. Löwdin's are on another scale, and are too positive by the electrons that their orbitals miss, as their mean shows. Atoms' moments are Hirshfeld's. A slab's gap and edges are those of the whole thin slab at its k-points, surface states and underside included, so they aren't the material's own. Those points omit Γ, so they can overstate even the slab's gap, and serve only to compare states. Where a molecule has no bound empty level, its LUMO is a state of its box. The dipole is the whole cell's, and is positive where its positive end is on top.", "in_order": [{"state": "the surface before the step", "is": "a minimum", "stiff_vibrations_per_cm": [2206], "bonded_neighbours_Å": {"Si11": "C23 1.89, C27 1.89, Si12 2.39"}, "loewdin_charges_e": {"Si11": 0.49, "mean of all atoms": 0.04}, "moments_muB": {"cell": 1.0, "Si11": 0.58}, "gap_eV": {"r²SCAN+rVV10": 1.61, "HSE06-D3(BJ)": 2.01}, "band_edges_from_the_vacuum_eV": {"r²SCAN+rVV10": {"highest_filled": -5.09, "lowest_empty": -3.47}, "HSE06-D3(BJ)": {"highest_filled": -5.32, "lowest_empty": -3.32}}, "dipole_e_Å": 0.11}, {"state": "the arriving gas", "is": "a molecule of SiCl₂", "bonded_neighbours_Å": {"Si144": "Cl145 2.08, Cl146 2.08"}, "loewdin_charges_e": {"Si144": 0.6, "mean of all atoms": 0.06}, "homo_lumo_gap_eV": {"r²SCAN+rVV10": 3.3, "HSE06-D3(BJ)": 4.12}}, {"state": "the adsorbed complex", "is": "a minimum off the path, the lowest that was found with the gas whole, which may lie at another site", "energy_eV": -0.44, "lengths_Å": {"Si144–H142": 2.09, "Si144–Si16": 3.04}, "stiff_vibrations_per_cm": [2206], "bonded_neighbours_Å": {"Si16": "H142 1.52, C28 1.87, C32 1.87, Si15 2.38", "H142": "Si16 1.52", "Si144": "Cl145 2.10, Cl146 2.11"}, "loewdin_charges_e": {"Si16": 0.69, "H142": -0.07, "Si144": 0.54, "mean of all atoms": 0.04}, "moments_muB": {"cell": 1.0, "Si11": 0.58}, "gap_eV": {"r²SCAN+rVV10": 1.63, "HSE06-D3(BJ)": 2.02}, "dipole_e_Å": -0.21}, {"state": "the path's start", "is": "no minimum, but the point from which DFT's free relaxation began, as the potential's search placed it", "energy_eV": -0.22, "lengths_Å": {"Si144–Si11": 4.2}}, {"state": "the path's end", "is": "a minimum", "energy_eV": -1.8, "lengths_Å": {"Si144–Si11": 2.39}, "stiff_vibrations_per_cm": [2219], "bonded_neighbours_Å": {"Si11": "C27 1.89, C23 1.89, Si12 2.39, Si144 2.39", "Si144": "Cl146 2.07, Cl145 2.08, Si11 2.39"}, "loewdin_charges_e": {"Si11": 0.5, "Si144": 0.56, "mean of all atoms": 0.04}, "moments_muB": {"cell": 1.0, "Si144": 0.55}, "gap_eV": {"r²SCAN+rVV10": 1.63, "HSE06-D3(BJ)": 2.05}, "dipole_e_Å": -0.13}]}, "structures": {"about": "Positions in Å of the reacting groups and the atoms that hold them, with the vacuum along +z. The slab is periodic in its plane, so two bonded atoms may be printed a cell apart. The minima and saddles are r²SCAN+rVV10's.", "the path's start": "Si11 6.51 6.16 13.80; Si12 8.90 6.16 13.79; C23 6.17 4.61 12.76; C27 6.17 7.70 12.76; Si144 5.81 5.88 17.93; Cl145 7.39 5.22 19.12; Cl146 5.39 7.72 18.81", "the path's end": "Si11 6.52 6.15 13.81; Si12 8.90 6.16 13.78; C23 6.18 4.61 12.77; C27 6.16 7.70 12.78; Si144 5.72 5.78 16.03; Cl145 7.33 4.92 17.03; Cl146 5.22 7.46 17.12"}, "run_times": ["relaxations with the learned potential PET-MAD and D3(BJ) (143 atoms): 43 s on 8 vCPUs (AMD EPYC).", "search for the step's paths with the learned potential PET-MAD and D3(BJ) (146 atoms): 2,088 s on 16 vCPUs (AMD EPYC).", "r²SCAN+rVV10 relaxation in our DFT code, with the learned potential PET-MAD choosing the steps, 3 runs (143 to 146 atoms): 181 to 506 s each on 16 vCPUs (AMD EPYC, Intel Xeon).", "r²SCAN+rVV10 single point in our DFT code, with a search for lower electronic states, 5 runs (143 to 146 atoms): 198 to 495 s each on 16 vCPUs (AMD EPYC, Intel Xeon).", "r²SCAN+rVV10 relaxation of a molecule in our DFT code, with the learned potential PET-MAD choosing the steps (3 atoms): 15 s on 8 vCPUs (AMD EPYC).", "r²SCAN+rVV10 single point of a molecule in our DFT code, with a search for lower electronic states (3 atoms): 24 s on 8 vCPUs (AMD EPYC).", "r²SCAN+rVV10 search for saddles and their ends in our DFT code, with the learned potential PET-MAD choosing the steps (146 atoms): 945 s on 16 vCPUs (AMD EPYC).", "rev-vdW-DF2 single point of a molecule in our DFT code, with a search for lower electronic states (3 atoms): 11 s on 8 vCPUs (AMD EPYC).", "RPBE single point of a molecule in our DFT code, with a search for lower electronic states (3 atoms): 6 s on 8 vCPUs (AMD EPYC).", "HSE06-D3(BJ) single point of a molecule in our DFT code, with a search for lower electronic states (3 atoms): 16 s on 8 vCPUs (AMD EPYC).", "ωB97M-V single point of a molecule in our DFT code, with a search for lower electronic states (3 atoms): 31 s on 8 vCPUs (AMD EPYC).", "rev-vdW-DF2 single point in our DFT code, with a search for lower electronic states (143 atoms): 141 s on 16 vCPUs (Intel Xeon).", "RPBE single point in our DFT code, with a search for lower electronic states (143 atoms): 157 s on 16 vCPUs (Intel Xeon).", "HSE06-D3(BJ) single point in our DFT code, with a search for lower electronic states (143 atoms): 34 s on one H100.", "ωB97M-V single point in our DFT code, with a search for lower electronic states (143 atoms): 78 s on one H100.", "rev-vdW-DF2 single points on 2 structures in our DFT code, with a search for lower electronic states (146 atoms): 203 s on 16 vCPUs (AMD EPYC).", "RPBE single points on 2 structures in our DFT code, with a search for lower electronic states (146 atoms): 303 s on 16 vCPUs (Intel Xeon).", "HSE06-D3(BJ) single points on 2 structures in our DFT code, with a search for lower electronic states (146 atoms): 38 s on one H100.", "ωB97M-V single points on 2 structures in our DFT code, with a search for lower electronic states (146 atoms): 153 s on one H100.", "r²SCAN+rVV10 force constants by finite differences in our DFT code, 3 runs (143 to 146 atoms): 1,280 to 1,467 s each on 16 vCPUs (AMD EPYC, Intel Xeon 6975P-C).", "r²SCAN+rVV10 force constants by finite differences in our DFT code (3 atoms): 42 s on 8 vCPUs (AMD EPYC)."]}